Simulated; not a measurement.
{"formula": "Hf3Fe2In", "space_group": "P4/mmm", "property": "electric field gradients and quadrupole couplings", "method": {"name": "r²SCAN", "program": "dft", "known_error": "In our tests on 74 crystals, none a known magnet or with a U, 83 quadrupole couplings lay typically 10% from the measured ones, but small ones can be far off, and in four salts with nearly degenerate d orbitals Fe's Mössbauer splittings were mostly 1.6 to 3 times too large."}, "notes": ["The gradients are for atoms at rest. Vzz is the tensor's principal value of largest size. A coupling is the size of eQVzz/h, for the isotope's tabulated quadrupole moment Q (Stone, IAEA, INDC(NDS)-0833, 2021). A site's number counts its element's sites in the structure's order.", "Spin–orbit coupling is left out, which can move the gradients at and beside Hf and In. In our tests it moved some heavy elements' by next to nothing, and Bi's in Bi₂Se₃ by over half.", "The gradients are those of the magnetic state, whose order, uneven filling of the orbitals or slight distortion can give a site a gradient or an asymmetry that the structure's symmetry forbids. Where it makes a site's atoms differ, the largest is given. An NQR line leaves out the hyperfine field of that order, which would split it.", "The remaining notes are on the crystal's structure and ground state.", "r²SCAN puts the magnetic metals Cr, Fe and Co too low in energy beside many of their compounds, so one that has been made can seem unstable, most of all where that element is among its competing phases.", "r²SCAN can give a metal moments that are too large, or that the real one lacks, and can choose the wrong order."], "caution": "Some of these results are doubtful; see the notes after them.", "values": {"sites": {"Hf1": {"Vzz_1e21_V_per_m2": -7.92, "asymmetry": 0.0, "isotope": "177Hf", "quadrupole_coupling_size_MHz": 645, "highest_NQR_line_MHz": 138}, "Hf2": {"Vzz_1e21_V_per_m2": 12.0, "asymmetry": 0.0, "isotope": "177Hf", "quadrupole_coupling_size_MHz": 975, "highest_NQR_line_MHz": 209}, "Fe": {"Vzz_1e21_V_per_m2": 1.59, "asymmetry": 0.0}, "In": {"Vzz_1e21_V_per_m2": -3.95, "asymmetry": 0.0, "Vzz_axis": "along c", "isotope": "115In", "quadrupole_coupling_size_MHz": 73.7, "highest_NQR_line_MHz": 12.3}}}, "structure": {"cell": {"a": 3.232, "c": 10.276}, "sites": [["Hf", "1a", 0, 0, 0], ["Hf", "2g", 0, 0, 0.2981], ["Fe", "2h", 0.5, 0.5, 0.1599], ["In", "1d", 0.5, 0.5, 0.5]], "relaxed_in": "r²SCAN", "starting_structure": "a calculated one from the Alexandria database"}, "ground_state": {"method": "r²SCAN", "program": "dft", "energy_above_hull_meV_per_atom": 70, "magnetic_order": "ferromagnetic"}, "notes_on_the_results": {"notes": ["By Löwdin's projections, In's p orbital along the axis of Vzz holds 0.93 electrons, and the two across it 0.80 each on average. These counts move charge from anions to cations, so they compare only between sites with like neighbours, and to about 0.03 electron. In our tests an imbalance of under 0.2 electron followed the gradient poorly.", "At Hf1, Hf2 and Fe, a coarser mesh of k-points may change the gradient by up to a quarter, or by 0.04 × 10²¹ V/m² where it is small."]}, "run_times": {"this_property": ["r²SCAN single point with electric field gradients, 2 runs (6 atoms, spin-polarised): 36 s (1,800 k-points) and 55 s (3,610 k-points) on 16 vCPUs (AMD EPYC).", "r²SCAN single point (6 atoms, 968 k-points, spin-polarised): 71 s on 4 vCPUs (AMD EPYC).", "Together these used 29 vCPU-minutes."]}}